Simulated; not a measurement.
{"film": "HfN", "face": "HfN(100)", "precursor": "Hf(N(CH3)2)3Cp", "co_reactants": ["(CH3)3CNH2"], "abbreviations": {"CpH": "cyclopentadiene, C5H6", "Cp": "cyclopentadienyl, C5H5"}, "about": "A calculated cycle of thermal atomic layer deposition (ALD), in growth on one face of the film itself, so it says nothing of nucleation on another material. Its values are calculated, and use a measurement only where they say so. The precursor and the process may never have been tried, and volatility wasn't calculated. * marks an adsorbed species, (g) a gas and (s) a solid. Formulas show which atoms are joined, and no multiple bonds.", "caveat": "In rev-vdW-DF2's tests of this slab with Cl, CO and an adatom, a finer k-mesh than the energies' moved an energy of adsorption by up to 0.02 eV (1.1%), a wider cell (where the site was the same) by 0.01 eV (0.6%), and more held layers by 0.07 eV (3.0%), where the percentages are of those energies' mean size. Its low work function can bring the program's warning of density in the vacuum, but 7.5 Å more vacuum moved the energies of NH₃, NH₂ and Br by at most 0.001 eV (0.1% of their binding). Vibrations are taken on a rigid slab, so by the reduced mass the stretch of a bond to one of its N, other than H's, can be a quarter or more too low.", "series": ["Thermal ALD on HfN(100) with (CH3)3CNH2, in which the metal's precursor changes", "Thermal ALD on HfN(100) from Hf(N(CH3)2)3Cp, in which the co-reactant changes", "Thermal ALD from Hf(N(CH3)2)3Cp and (CH3)3CNH2, in which the film or its face changes"], "conditions": "Hf(N(CH3)2)3Cp at 10 Pa for 2 s, then (CH3)3CNH2 at 100 Pa for 10 s, each followed by 5 s in vacuum.", "method": {"slab": "The slab was cut from the crystal at rev-vdW-DF2's lattice (a = 4.529 Å), and is 6.9 Å thick, with its lowest 50% of atoms held and Hf and N outermost. In rev-vdW-DF2 it had the lowest surface energy of 6 endings with the film's own formula, of 6 low-index faces that aren't polar, each in its smallest cell.", "dft": "Plane-wave PAW DFT in our DFT code. Each adsorbed fragment and each step was calculated alone on a slab about 11 to 14 Å wide. Learned potentials proposed poses and paths, and rev-vdW-DF2 gave the structures and the adsorbates' harmonic vibrations. r²SCAN+rVV10, optB88-vdW and RPBE are single points on those. optB88-vdW is close kin to rev-vdW-DF2, so their agreement shows little. RPBE has no dispersion, and can leave a molecule unbound on those structures, which acts as a false barrier to its landing, so its kinetics means little for bulky precursors.", "network": "The steps were listed by rule: the loss of each ligand, the scissions of small fragments, chosen transfers of H and of ligands, and the ways to volatile products. A step outside that list may be faster. A metal complex or silane that any of our cycles doses is taken only in the pose in which it lands, even where a step makes it on the face. Some have a form that is lower by 0.2 to about 2 eV, so such a step can be far too slow. A larger ligand breaks down only by the one or two routes that a rough search with the learned potential PET-MAD found easiest, and takes H in one order. That choice matters: for one Ru precursor, adding other cycles' carbon fragments cut the growth 7 to 600 times, and the precursor's own deposition thousands of times. On a nitride the metal can also take one NH3, or a fragment of it, which may have fewer H as ligands leave. It keeps that while its other ligands leave in one assumed order. The metal and its N then join a nitride as at a kink, bare or with one adsorbed O, or in the further run with one halogen, and nitrides can grow in every run. No N bridges two adsorbed metal atoms, and the slab's own N can be bonded to, but leaves only by way of the solid. An amine or a hydrazine gives the metal N only by breaking on the face. For crowding, species with only N, H and the metal count as a co-reactant's, whichever reactant brought their N.", "rates": "Harmonic transition-state theory, on the adsorbates' own modes less a saddle's lowest, with those under 50 cm⁻¹ raised to that, and ideal gases with their full entropy. There's no tunnelling, and equivalent paths count once. Diffusion and a molecule's landing in its adsorbed state are assumed to have no barrier. An atom joins or leaves a solid, with no barrier, as a bare adatom. On a flat face a lone one usually lies well above the solid, so the last ligand may leave more easily at a real step or island. A metal atom can also do so with one of the face's O, as at a kink, and in a further run with one halogen. Either can give etching, which may or may not be real. Where DFT's layers of a compound film's own elements, or of Al or Zn, gather into islands, atoms also pass straight between those and the solids, which can speed etching as well as growth, though a step's values are a lone adatom's. Other atoms first have to leave theirs.", "simulation": "Our own mean-field rate equations, with 15 sites a nm² and nothing fitted to measurements, ran from the clean face for up to 100 cycles. Residues can go on building up for thousands, so even a growth that isn't marked as still changing may later fall, or stop. By-products never return, one with a metal, Si or B but no C or H leaves no faster than its vapour pressure in that functional allows (where it isn't also a reactant, and the calculated solids and 100 Pa of O2 can make it up; RPBE's is often many powers of ten above the others', and can give false etching), and the face keeps its structure. In a cycle, residues stay on top and block the face, and a solid that their chemical potentials favour is only noted. The precursor was also run by itself, on the steps that all its cycles on this face share, and once more with its metal's carbides, nitrides, oxides and phosphides free to grow and one atomic layer of the film within reach. Any carbon of its own can also become graphite, with no barrier, in a third such run, and in no other. In those three its own O, and its N except on a nitride, are crowded as its other fragments are. No other solid has a surface of its own, so the model can miss the growth of an oxide that ends a real window. The cycles ended sooner only where they repeated exactly, or were very slow to integrate. Any others are marked as still changing if their deposit varied by over 5% plus 0.005 atoms a nm² in the last 30, unless they swing. A swing's mean can depend on the time steps. The metal and each calculated compound of the film's two elements can grow, with no barrier to nucleation or to mixing, though a bare metal atom reaches a compound only through its pure solid, and one atomic layer of the earlier film can react in each cycle, or in the whole of a reactant's run by itself. Many windows rest on that depth. Bare foreign adatoms that are under 1e-20 a site name no solid, unless the face also holds islands of them, or bare carbon chains.", "crowding": "A fragment's binding weakens as in DFT's layers of it, or of one with the same two or more atoms other than H, and steeply beyond the densest, which a small cell can make too sharp for a large ligand. Any other, and NH3, is raised by the layer's spreading pressure times its van der Waals footprint, and if it's volatile by at most its binding. Any attraction in DFT's layers is left out, unless single atoms gather into islands. A gas with a calculated vapour pressure counts as volatile above 1e-4 Pa, a sharp switch that can itself start or stop the growth. Only this cycle's own layers lend their curves, so another cycle on this face may crowd the same fragment differently. A molecule that may lie on top of the layer takes almost no room, so one that evaporates slowly can pile up past a layer. A metal complex's saddle is raised as its reactants are, and any other by the mean of its two sides. There are no hydrogen bonds between unlike species, so NH3 and H2O are hindered too much. In 5678 of our rev-vdW-DF2 calculations of a fragment or a saddle in a layer of another, made after this rule was chosen, the mean rise was 0.52 eV, and 0.80 eV by this rule, whose mean error was 0.50 eV (77% of the rises' mean size). 40% of those layers were of O, CO, Cl or F, and 75% on pure metals. A full layer can jam, since a step's products need their whole size in it, which can give a false lack of growth. Growth can be very sensitive to those sizes: making one residue 7% smaller cut one cycle's a hundredfold, and giving fragments that differ only in H their own sizes, in place of one, moved some onsets by over 200 K, in several functionals alike. The model also assumes that H crowds only H, that bare metal atoms crowd only each other, that a co-reactant's own O, N, halogen, Si, B, Al or Zn species crowd only each other (but for O beside a halide or oxide precursor), and that all the rest crowd each other. In DFT's layers those groups do crowd each other. The assumption stands in for a real layer's defects and for reactions on top of it, so the groups' amounts can add up to more than a real face holds. One further run has a single group. Where a layer was calculated in two cells, and its lone fragment binds more strongly in the wider one than in the narrower, that gain is left out, as is any smaller repulsion."}, "checks_against_measurements": ["This model missed our pass mark against published processes (70% of each outcome right, and temperatures within 50 K, better than guessing their median and 75% in order). So did an earlier version, whose cases guided its changes. It ran at its own doses, on flat faces, and is fitted to no case, but wasn't built blind to any. Growth counted, self-limited or not, at any temperature that the paper tried, unless one foreign solid stayed favoured. The figures are rev-vdW-DF2's. Its new cases are too few for a pass. Of 6 processes that grew the metal, it grew it in 3, but all of those are just old cases with one more dose. In 6 that grew an oxide or a nitride, it grew no metal, but nothing else either. For 7 precursors, its temperatures of decomposition were a mean 219 K from the published ones (42% of the absolute temperature; +162 K with its sign), or 120 K (23%; +40 K) if their carbon can become graphite, against 85 K for guessing their median. Many of the published ones are only upper bounds, and one is disputed. On the old cases, which are no test of the changes, it grew the metal in 19 of the 24 that did (RPBE in 4, and rev-vdW-DF2 in 2 if every adsorbate crowds every other), and wrongly in 3 of the 11 that didn't. It was off by 78 K (16%; +58 K) in 18 lowest reported temperatures of growth, against 47 K for guessing, and by 267 K (50%; +255 K) in 8 of decomposition, or 126 K (24%; +37 K) with graphite, against 86 K. Temperatures outside 50 to 650 °C count as those ends, and without graphite 9 of the 15 precursors didn't decompose below 650 °C. Most of the processes that grew the metal burn the ligands of Ru, Rh or Ir, and none confirms the model's growth from a chloride, or of a silicide or an aluminide.", "The model also missed our pass mark on published processes for Co, Cu, Ni, Pt, W and four nitrides, with no silicide or aluminide among them. They were listed beforehand, but the model was then changed after runs on closely related cycles, and a few weren't calculated. In rev-vdW-DF2 it grew the metal in 13 of 15 that did (7 if every adsorbate crowds every other, and 4 in RPBE), though two of those were only a Cu precursor's own decomposition. The count stayed at 13 until more of nitrogen's steps were added, which made it 14, but that came after these results had been seen, so the gain is no test. It grew the metal in just 2 of 12 more that had been set aside as poorer tests. It grew a conducting nitride in 2 of 10 that did, and only from 450 °C. Of 28 that gave an oxide, another nitride or nothing, it wrongly grew the conductor in 11 (4 with that crowding), and nothing in 14. With O₂ or O₃ as the only co-reactant, all 12 processes of Co, Cu, Ni and W really gave oxides, but it gave the metal in 7. It was off by a mean 122 K (23% of the absolute temperature; +89 K with its sign) in 11 lowest reported temperatures of growth, most of all on the nitrides, against 79 K for guessing their median. In 11 temperatures of decomposition, many only bounds and none on Cu or Ni, it was off by 264 K (51%; +264 K), or 135 K (26%; +84 K) with graphite, against 66 K. Those figures count as 650 °C the 2 that didn't grow below that, and the 7 that didn't decompose (1 with graphite).", "Against the tabulated enthalpies of 26 whole reactions of 12 precursors (halides, carbonyls and RuO₄), for each molecule of precursor, the mean absolute error was 1.57 eV (47% of the mean size) in rev-vdW-DF2, 1.59 (47%) in r²SCAN+rVV10, 1.94 (57%) in optB88-vdW and 1.76 (52%) in RPBE. Every one was too far uphill in every method, so the methods' spread doesn't show this error. VASP repeated three of them in all but RPBE, and was a further 0.05 to 0.36 eV uphill (2% to 13% of the error). In rev-vdW-DF2, 93 differences between them of over 0.3 eV (5.1 on average) were 15% off, and 95% had the right sign. So rev-vdW-DF2 missed our pass mark (0.5 eV and 15%). For 3 that burn two precursors' ligands, the mean absolute error was 5.53 eV (8.9% of the mean size) in rev-vdW-DF2, 4.46 (7.1%) in r²SCAN+rVV10, 5.67 (9.1%) in optB88-vdW and 4.88 (7.8%) in RPBE. So rev-vdW-DF2 missed our pass mark (the same).", "Against 15 barriers of small molecules on Ru, Rh, Ir and NiAl, derived from measurements (three are those of functionals that match molecular beams, one of them RPBE), the mean absolute error was 0.41 eV (46% of the mean size) in rev-vdW-DF2, 0.50 (55%) in r²SCAN+rVV10, 0.35 (39%) in optB88-vdW and 0.16 (18%) in RPBE. On average rev-vdW-DF2 put the 7 from the gas 0.56 eV (77%) too low, the 5 splittings on the surface 0.29 eV (31%) too low and the 3 recombinations 0.28 eV (22%) too high. In rev-vdW-DF2, 29 differences between them of over 0.2 eV (0.87 on average) were 58% off, and 86% had the right sign. So rev-vdW-DF2 missed our pass mark (0.2 eV and 25%, with differences under 50% off and 85% right in sign). RPBE met it. Trends between faces are barely tested. No measured case had a halogen, a precursor or a large ligand, or was on Mo or a silicide.", "Against 9 binding energies of H, O and small molecules on Ru, Rh and Ir, derived from measurements, the mean absolute error was 0.33 eV (29% of the mean size) in rev-vdW-DF2, 0.49 (43%) in r²SCAN+rVV10, 0.33 (29%) in optB88-vdW and 0.29 (25%) in RPBE. In rev-vdW-DF2, all of them were too strong. RPBE's error is mostly that of NH₃ and two alkanes, which it binds too weakly or not at all. In rev-vdW-DF2, 7 differences between them of over 0.2 eV (0.61 on average) were 25% off, and 100% had the right sign. So rev-vdW-DF2 missed our pass mark (0.2 eV and 25%, with differences under 50% off and 85% right in sign). Trends between faces are barely tested. No measured case had a halogen, a precursor or a large ligand, or was on Mo or a compound."], "this_network": {"fragments": 121, "steps": {"with a saddle": 203, "with no saddle on their lowest proposed path": 4, "with an estimated top": 17}, "layers": 15}, "how_steps_are_given": "Each functional's list is the reaction energy and the barrier (electronic, in eV), and log10 of the rate constant per second at 200, 300 and 400 °C. All are for the bare face, and count from reactants that lie apart, so crowding changes them. A rate is the constant times each reactant's coverage, and a landing's is for one site at its dose's pressure. The bonds and the prefactor are rev-vdW-DF2's, and the prefactor goes with the electronic barrier at 300 °C. The lists of fastest steps rank only scissions, chosen transfers and desorption, and not additions or most other reverse steps, which may be faster.", "cycle": {"simulation": "rev-vdW-DF2's at 400 °C", "outcome": "no growth of HfN, with solid C favoured", "route": "A closed route for one unit of film, which doesn't run at any useful rate. It's pieced together from the commonest steps in any of that simulation's cycles, with a preference for taking up a co-reactant and for ordinary by-products.", "net": {"reaction": "Hf(N(CH3)2)3Cp(g) + (CH3)3CNH2(g) → HfN(s) + CpH(g) + CH3C(CH2)CH3(g) + 5/2 HN(CH3)2(g) + 1/2 CH3NCH2(g)", "electronic energy, and free energy at 200, 300 and 400 °C with each gas at 1 bar, in eV": {"rev-vdW-DF2": [1.03, -1.38, -1.84, -2.29], "r²SCAN+rVV10": [1.25, -1.17, -1.62, -2.07], "optB88-vdW": [1.14, -1.27, -1.73, -2.18], "RPBE": [0.48, -1.93, -2.39, -2.84]}, "agreement": "The functionals agree on the sign at 300 °C, where they differ by up to 0.77 eV, or 41% of its mean size."}, "doses": [{"dose": "Hf(N(CH3)2)3Cp", "sum": "Hf(N(CH3)2)3Cp(g) + (Cp)* → Hf* + 2 cyclo[CCHCHCHCH]* + 5/2 HN(CH3)2(g) + 1/2 CH3NCH2(g)", "steps": [{"step": "Hf(N(CH3)2)3Cp(g) → Hf(N(CH3)2)3(Cp)*", "rev-vdW-DF2": [-2.34, 0.0, 3.6, 3.6, 3.5], "r²SCAN+rVV10": [-2.99, 0.0, 3.6, 3.6, 3.5], "optB88-vdW": [-2.65, 0.0, 3.6, 3.6, 3.5], "RPBE": [0.85, 0.85, -16.0, -14.1, -12.8]}, {"step": "Hf(N(CH3)2)3(Cp)* → Hf(N(CH3)2)2(Cp)* + N(CH3)2*", "note": "Its top isn't a converged saddle, but is held where a learned potential's was.", "rev-vdW-DF2": [-0.96, 0.02, 12.0, 12.0, 12.0], "r²SCAN+rVV10": [-1.02, 0.0, 12.4, 12.4, 12.3], "optB88-vdW": [-0.97, 0.01, 12.1, 12.1, 12.1], "RPBE": [-1.52, 0.01, 12.1, 12.1, 12.1], "log10_prefactor": 12.2}, {"step": "Hf(N(CH3)2)2(Cp)* → Hf(N(CH3)2)(Cp)* + N(CH3)2*", "rev-vdW-DF2": [0.09, 0.91, 4.3, 6.0, 7.1], "r²SCAN+rVV10": [-0.01, 0.89, 4.6, 6.2, 7.3], "optB88-vdW": [0.05, 0.86, 4.9, 6.4, 7.5], "RPBE": [-0.35, 0.66, 7.0, 8.2, 9.0], "bonds_at_the_saddle": "Hf–N 3.63 Å", "log10_prefactor": 14.0}, {"step": "Hf(N(CH3)2)(Cp)* → Hf(Cp)* + N(CH3)2*", "rev-vdW-DF2": [1.18, 1.66, -4.2, -1.1, 1.0], "r²SCAN+rVV10": [1.08, 1.72, -4.9, -1.7, 0.5], "optB88-vdW": [1.13, 1.63, -3.9, -0.9, 1.2], "RPBE": [0.46, 1.56, -3.1, -0.3, 1.7], "bonds_at_the_saddle": "Hf–N 3.41 Å", "log10_prefactor": 13.4}, {"step": "Hf(Cp)* → Hf(cyclo[CCHCHCHCH])* + H*", "rev-vdW-DF2": [-0.05, 1.2, 1.4, 3.3, 4.7], "r²SCAN+rVV10": [-0.31, 1.16, 1.8, 3.6, 4.9], "optB88-vdW": [-0.17, 1.21, 1.3, 3.2, 4.6], "RPBE": [0.17, 1.58, -2.7, -0.1, 1.8], "bonds_at_the_saddle": "C–H 1.62 Å", "log10_prefactor": 13.8}, {"step": "Hf(cyclo[CCHCHCHCH])* → Hf* + cyclo[CCHCHCHCH]*", "note": "Its top is the highest of several saddles.", "rev-vdW-DF2": [1.5, 1.96, -7.5, -4.0, -1.5], "r²SCAN+rVV10": [1.47, 1.97, -7.6, -4.1, -1.6], "optB88-vdW": [1.38, 1.86, -6.5, -3.1, -0.8], "RPBE": [1.81, 2.41, -12.3, -7.9, -4.8], "bonds_at_the_saddle": "Hf–C 4.13 Å", "log10_prefactor": 13.2}, {"step": "(Cp)* → cyclo[CCHCHCHCH]* + H*", "rev-vdW-DF2": [0.37, 1.6, -3.6, -0.8, 1.1], "r²SCAN+rVV10": [0.07, 1.48, -2.3, 0.2, 2.0], "optB88-vdW": [0.23, 1.56, -3.1, -0.5, 1.4], "RPBE": [0.3, 1.57, -3.2, -0.5, 1.3], "bonds_at_the_saddle": "C–H 1.68 Å", "log10_prefactor": 13.2}, {"step": "N(CH3)2* → CH3NCH2* + H*", "times": "1/2", "rev-vdW-DF2": [0.17, 0.8, 4.2, 5.6, 6.5], "r²SCAN+rVV10": [-0.11, 0.85, 3.7, 5.1, 6.1], "optB88-vdW": [0.03, 0.78, 4.5, 5.8, 6.7], "RPBE": [0.11, 0.99, 2.2, 3.9, 5.1], "bonds_at_the_saddle": "C–H 2.09 Å", "log10_prefactor": 12.6}, {"step": "N(CH3)2* + H* → HN(CH3)2*", "times": "5/2", "rev-vdW-DF2": [0.44, 1.43, -3.2, -0.6, 1.3], "r²SCAN+rVV10": [0.72, 1.68, -6.0, -2.8, -0.6], "optB88-vdW": [0.6, 1.55, -4.5, -1.6, 0.4], "RPBE": [0.68, 1.71, -6.2, -3.1, -0.8], "bonds_at_the_saddle": "N–H 1.51 Å", "log10_prefactor": 12.0}, {"step": "HN(CH3)2* → HN(CH3)2(g)", "times": "5/2", "rev-vdW-DF2": [1.21, 1.21, 4.8, 6.9, 8.3], "r²SCAN+rVV10": [1.36, 1.36, 3.2, 5.5, 7.1], "optB88-vdW": [1.3, 1.3, 3.8, 6.0, 7.6], "RPBE": [0.36, 0.36, 13.0, 13.1, 13.1], "log10_prefactor": 17.5}, {"step": "CH3NCH2* → CH3NCH2(g)", "times": "1/2", "rev-vdW-DF2": [1.97, 1.97, -3.6, 0.0, 2.5], "r²SCAN+rVV10": [2.43, 2.43, -8.5, -4.1, -1.0], "optB88-vdW": [2.15, 2.15, -5.5, -1.6, 1.1], "RPBE": [1.34, 1.34, 3.1, 5.5, 7.2], "log10_prefactor": 17.3}]}, {"dose": "(CH3)3CNH2", "sum": "Hf* + (CH3)3CNH2(g) + 2 cyclo[CCHCHCHCH]* → HfN(s) + CpH(g) + CH3C(CH2)CH3(g) + (Cp)*", "steps": [{"step": "(CH3)3CNH2(g) → (CH3)3CNH2*", "rev-vdW-DF2": [-1.27, 0.0, 5.0, 4.9, 4.9], "r²SCAN+rVV10": [-1.45, 0.0, 5.0, 4.9, 4.9], "optB88-vdW": [-1.4, 0.0, 5.0, 4.9, 4.9], "RPBE": [-0.29, 0.0, 3.3, 3.0, 2.8]}, {"step": "(CH3)3CNH2* → CH3C(CH3)CH3* + NH2*", "rev-vdW-DF2": [-0.75, 1.32, 1.0, 3.2, 4.7], "r²SCAN+rVV10": [-1.1, 1.2, 2.2, 4.2, 5.6], "optB88-vdW": [-0.92, 1.23, 1.9, 3.9, 5.4], "RPBE": [-0.69, 1.32, 0.9, 3.1, 4.7], "bonds_at_the_saddle": "C–N 2.26 Å", "log10_prefactor": 14.8}, {"step": "CH3C(CH3)CH3* → CH3C(CH2)CH3* + H*", "rev-vdW-DF2": [0.32, 1.36, 0.0, 2.3, 4.0], "r²SCAN+rVV10": [0.04, 1.48, -1.3, 1.3, 3.1], "optB88-vdW": [0.18, 1.35, 0.1, 2.4, 4.1], "RPBE": [0.25, 1.46, -1.1, 1.4, 3.2], "bonds_at_the_saddle": "C–H 1.79 Å", "log10_prefactor": 14.3}, {"step": "CH3C(CH2)CH3* → CH3C(CH2)CH3(g)", "rev-vdW-DF2": [0.9, 0.9, 7.3, 9.0, 10.1], "r²SCAN+rVV10": [1.37, 1.37, 2.3, 4.8, 6.6], "optB88-vdW": [1.1, 1.1, 5.1, 7.2, 8.6], "RPBE": [0.03, 0.03, 13.0, 13.1, 13.1], "log10_prefactor": 16.9}, {"step": "Hf* → Hf(s)", "reaction_energy_eV": {"rev-vdW-DF2": -2.29, "r²SCAN+rVV10": -2.27, "optB88-vdW": -2.17, "RPBE": -2.42}}, {"step": "cyclo[CCHCHCHCH]* + H* → (Cp)*", "times": "2", "rev-vdW-DF2": [-0.37, 1.23, -0.8, 1.6, 3.2], "r²SCAN+rVV10": [-0.07, 1.41, -2.7, 0.0, 1.9], "optB88-vdW": [-0.23, 1.33, -1.8, 0.7, 2.5], "RPBE": [-0.3, 1.27, -1.2, 1.2, 2.9], "bonds_at_the_saddle": "C–H 1.68 Å", "log10_prefactor": 12.4}, {"step": "(Cp)* + H* → CpH*", "rev-vdW-DF2": [0.61, 1.42, -2.8, -0.2, 1.7], "r²SCAN+rVV10": [0.62, 1.52, -3.9, -1.1, 0.9], "optB88-vdW": [0.63, 1.44, -3.0, -0.4, 1.5], "RPBE": [0.65, 1.5, -3.7, -0.9, 1.0], "bonds_at_the_saddle": "C–H 1.68 Å", "log10_prefactor": 12.3}, {"step": "CpH* → CpH(g)", "rev-vdW-DF2": [1.72, 1.72, -0.3, 2.8, 5.0], "r²SCAN+rVV10": [2.26, 2.26, -6.1, -1.9, 1.0], "optB88-vdW": [1.93, 1.93, -2.5, 1.0, 3.5], "RPBE": [0.63, 0.63, 11.4, 12.5, 13.1], "log10_prefactor": 18.0}, {"step": "NH2* → NH* + H*", "times": "2", "rev-vdW-DF2": [0.66, 1.87, -4.5, -1.3, 0.9], "r²SCAN+rVV10": [0.42, 1.88, -4.6, -1.5, 0.8], "optB88-vdW": [0.47, 1.81, -3.8, -0.8, 1.4], "RPBE": [0.33, 1.72, -2.9, 0.0, 2.0], "bonds_at_the_saddle": "N–H 1.61 Å", "log10_prefactor": 15.1}, {"step": "2 NH* → NH2* + N*", "rev-vdW-DF2": [0.31, 0.72, 5.0, 6.1, 6.9], "r²SCAN+rVV10": [0.36, 0.76, 4.6, 5.8, 6.7], "optB88-vdW": [0.39, 0.82, 3.9, 5.3, 6.2], "RPBE": [0.72, 1.11, 0.9, 2.7, 4.0], "bonds_at_the_saddle": "N–H 1.33 Å, N–H 1.31 Å", "log10_prefactor": 12.5}, {"step": "Hf(s) + N* → HfN(s)", "reaction_energy_eV": {"rev-vdW-DF2": -4.07, "r²SCAN+rVV10": -3.94, "optB88-vdW": -3.93, "RPBE": -3.53}}]}]}, "competing_reactions": {"fastest_steps_of_each_reactant_and_ligand": {"Hf(N(CH3)2)3(Cp)*": [{"step": "Hf(N(CH3)2)3(Cp)* → Hf(N(CH3)2)2(Cp)* + N(CH3)2*", "values": "as above"}, {"step": "Hf(N(CH3)2)3(Cp)* → Hf(cyclo[CCHCHCHCH])(N(CH3)2)3* + H*", "rev-vdW-DF2": [-1.26, 0.8, 6.7, 7.8, 8.6], "r²SCAN+rVV10": [-1.48, 0.7, 7.7, 8.7, 9.3], "optB88-vdW": [-1.4, 0.82, 6.5, 7.7, 8.5], "RPBE": [-1.69, 0.61, 8.8, 9.5, 10.1], "bonds_at_the_saddle": "C–H 1.55 Å", "log10_prefactor": 14.9}, {"step": "Hf(N(CH3)2)3(Cp)* → Hf(CH3NCH2)(N(CH3)2)2(Cp)* + H*", "rev-vdW-DF2": [-0.85, 1.14, 2.6, 4.4, 5.7], "r²SCAN+rVV10": [-1.12, 1.15, 2.5, 4.3, 5.6], "optB88-vdW": [-0.94, 1.12, 2.8, 4.6, 5.8], "RPBE": [-1.12, 1.21, 1.8, 3.8, 5.2], "bonds_at_the_saddle": "C–H 1.75 Å", "log10_prefactor": 14.4}, {"step": "Hf(N(CH3)2)3(Cp)* → Hf(N(CH3)2)3Cp(g)", "rev-vdW-DF2": [2.34, 2.34, -1.4, 2.7, 5.6], "r²SCAN+rVV10": [2.99, 2.99, -8.4, -3.0, 0.8], "optB88-vdW": [2.65, 2.65, -4.7, 0.0, 3.3], "RPBE": [-0.85, 0.0, 13.0, 13.1, 13.1], "log10_prefactor": 23.3}], "(CH3)3CNH2*": [{"step": "(CH3)3CNH2* → (CH3)3CNH2(g)", "rev-vdW-DF2": [1.27, 1.27, 4.2, 6.4, 7.9], "r²SCAN+rVV10": [1.45, 1.45, 2.3, 4.8, 6.5], "optB88-vdW": [1.4, 1.4, 2.9, 5.3, 6.9], "RPBE": [0.29, 0.29, 13.0, 13.1, 13.1], "log10_prefactor": 17.6}, {"step": "(CH3)3CNH2* → (CH3)3CNH* + H*", "rev-vdW-DF2": [-0.41, 0.98, 3.6, 5.2, 6.3], "r²SCAN+rVV10": [-0.73, 0.95, 4.0, 5.4, 6.5], "optB88-vdW": [-0.58, 1.03, 3.1, 4.8, 5.9], "RPBE": [-0.6, 1.08, 2.6, 4.3, 5.5], "bonds_at_the_saddle": "N–H 1.47 Å", "log10_prefactor": 13.8}, {"step": "(CH3)3CNH2* → CH3C(CH3)CH3* + NH2*", "values": "as above"}], "N(CH3)2*": [{"step": "N(CH3)2* → CH3NCH2* + H*", "values": "as above"}], "(Cp)*": [{"step": "(Cp)* → cyclo[CCHCHCHCH]* + H*", "values": "as above"}]}, "the_precursor_alone": {"about": "One dose and purge of the precursor on the clean face at 400 °C, in rev-vdW-DF2's simulation.", "gases_given_off_less_taken_up_per_nm2": {"H2(g)": 13, "HCN(g)": 6.1, "C2H4(g)": 3.3, "Hf(N(CH3)2)3Cp(g)": -2.9, "CH3NCH2(g)": 1.5, "CH3(g)": 0.31, "CH4(g)": 0.073}, "left_on_each_nm2": {"Hf(cyclo[CCHCHCHCH])*": 2.3, "CN*": 1.0, "cyclo[CCHCHCHCH]*": 0.55, "Hf*": 0.54}, "one_of_its_routes": "Hf(N(CH3)2)3Cp(g) → Hf(cyclo[CCHCHCHCH])* + 3 CH3NCH2(g) + 2 H2(g)", "steps": [{"step": "Hf(N(CH3)2)3Cp(g) → Hf(N(CH3)2)3(Cp)*", "values": "as above"}, {"step": "Hf(N(CH3)2)3(Cp)* → Hf(N(CH3)2)2(Cp)* + N(CH3)2*", "values": "as above"}, {"step": "Hf(N(CH3)2)2(Cp)* → Hf(N(CH3)2)(Cp)* + N(CH3)2*", "values": "as above"}, {"step": "Hf(N(CH3)2)(Cp)* → Hf(Cp)* + N(CH3)2*", "values": "as above"}, {"step": "Hf(Cp)* → Hf(cyclo[CCHCHCHCH])* + H*", "values": "as above"}, {"step": "N(CH3)2* → CH3NCH2* + H*", "times": "3", "values": "as above"}, {"step": "CH3NCH2* → CH3NCH2(g)", "times": "3", "values": "as above"}, {"step": "2 H* → H2*", "times": "2", "rev-vdW-DF2": [0.57, 1.15, 0.9, 3.0, 4.5], "r²SCAN+rVV10": [0.92, 1.37, -1.5, 1.1, 2.9], "optB88-vdW": [0.73, 1.28, -0.5, 1.8, 3.5], "RPBE": [0.76, 1.35, -1.2, 1.3, 3.0], "bonds_at_the_saddle": "H–H 1.17 Å", "log10_prefactor": 13.1}, {"step": "H2* → H2(g)", "times": "2", "rev-vdW-DF2": [0.15, 0.15, 12.4, 12.5, 12.6], "r²SCAN+rVV10": [0.22, 0.22, 11.7, 11.9, 12.1], "optB88-vdW": [0.16, 0.16, 12.3, 12.5, 12.5], "RPBE": [-0.05, 0.0, 13.0, 13.1, 13.1], "log10_prefactor": 13.9}]}, "by_thermodynamics": {"about": "Each reactant's most favourable overall reaction by itself or with the film, whatever its rate, among the calculated solids and this network's gases, by rev-vdW-DF2's free energy at 300 °C.", "Hf(N(CH3)2)3Cp": {"reaction": "5 HfN(s) + Hf(N(CH3)2)3Cp(g) → 2 Hf3N4(s) + 21/4 C(s) + 23/4 CH4(g)", "electronic energy, and free energy at 200, 300 and 400 °C with each gas at 1 bar, in eV": {"rev-vdW-DF2": [-6.93, -9.89, -10.41, -10.92], "r²SCAN+rVV10": [-7.93, -10.89, -11.41, -11.92], "optB88-vdW": [-7.21, -10.17, -10.69, -11.2], "RPBE": [-5.91, -8.87, -9.39, -9.9]}, "agreement": "The functionals agree on the sign at 300 °C, where they differ by up to 2.02 eV, or 19% of its mean size."}, "(CH3)3CNH2": {"reaction": "3 HfN(s) + (CH3)3CNH2(g) → Hf3N4(s) + 5/4 C(s) + 11/4 CH4(g)", "electronic energy, and free energy at 200, 300 and 400 °C with each gas at 1 bar, in eV": {"rev-vdW-DF2": [-1.44, -2.64, -2.84, -3.03], "r²SCAN+rVV10": [-1.83, -3.02, -3.22, -3.42], "optB88-vdW": [-1.67, -2.86, -3.06, -3.26], "RPBE": [-1.28, -2.48, -2.68, -2.87]}, "agreement": "The functionals agree on the sign at 300 °C, where they differ by up to 0.54 eV, or 18% of its mean size."}}, "decomposition_in_the_gas": {"method": "Single points in Gaussian bases in our DFT code, on PBE0-D3(BJ) structures, for the single steps that a search with the learned potential OrbMol-v2 found likeliest. Saddles have transition-state theory's rates, and bonds that break without one a ceiling, from rejoining at every collision. The rates are for 10 Pa of the vapour in 100 Pa of N2, and are forward ones alone, so less is lost where the products rejoin. Surfaces, chains and routes of several steps aren't counted, and can be far faster. Against 5 measured rates of silanes' and aluminium alkyls' eliminations at high pressure, the rates were off by a mean factor of 18.1 in ωB97M-V, 19.8 in PBE0-D3(BJ) and 86.0 in r²SCAN-D4. As free-energy barriers, in ωB97M-V, 8 differences between them of over 0.2 eV (0.68 on average) were 29% off, and 100% had the right sign. So ωB97M-V missed our pass mark (tenfold, with differences under 50% off and 85% right in sign). No transition metal's rate was checked, nor the slowing at low pressure. These rates aren't in the simulation.", "Hf(N(CH3)2)3Cp": {"fastest_at_400_°C": "Hf(N(CH3)2)3Cp → Hf(CH3NCH2)(N(CH3)2)Cp + HN(CH3)2", "log10 of the calculated channels' forward rate per second at 200, 300 and 400 °C": {"ωB97M-V": [-5.3, -1.1, 1.3], "PBE0-D3(BJ)": [-4.9, -0.8, 2.1], "r²SCAN-D4": [-5.4, -1.2, 1.8], "ωB97M(2)": [-5.5, -1.2, 1.6]}}, "(CH3)3CNH2": {"fastest_at_400_°C": "(CH3)3CNH2 → CH3C(CH3)NH2 + CH3", "log10 of a ceiling on the calculated channels' forward rate per second at 200, 300 and 400 °C": {"ωB97M-V": [-17.9, -11.6, -7.0], "PBE0-D3(BJ)": [-16.1, -9.9, -5.6], "r²SCAN-D4": [-13.8, -7.9, -3.9], "ωB97M(2)": [-18.6, -12.3, -7.6], "CCSD(T)": [-18.3, -11.8, -7.1]}}}}, "simulated_growth": {"about": "Simulated every 25 °C. Growth is the metal's atoms a nm² in the last cycle, and counts from 0.15. It's unlimited, as in chemical vapour deposition, if it's over 30 or if a dose of the precursor by itself still deposits over a quarter as much after 200 to 1,900 s of it, on the shared steps, which lack any traps or routes that this cycle's add. That deposit may then still be changing, by tenfold or more. What one reactant deposits otherwise is named at about that share, and etching is a net loss of the metal. Such rates assume an endless supply of gas. Self-limited growth needn't be saturated, since the cycle may clear the residues that stop a reactant by itself. A window is where growth is self-limited, the metal's share of the deposit is within 9 at.% of the film's, the precursor doesn't go on depositing with its residues, and no foreign solid is named. One is named only if it's favoured at the end of every dose (in unlimited growth, of the precursor's), among the elements and the incomplete set of compounds, nearly all binary, that were calculated. The face also has to hold over one atom a nm² of each of its foreign elements, even if only in whole ligands, so a solid may be favoured within a window too. Of several, the one that gains most for each of its atoms is named, though another may be more stable. Here a deposit with over 7 N for 6 Hf is off the film's composition too, since Hf3N4 would otherwise count as HfN. All four functionals put every checked deposition from a halide, a carbonyl or RuO4 too far uphill, by about half of its enthalpy's mean size, so a lack of growth, or etching, may be false even where they agree.", "doubt": "On a nitride the model has only some of the states through which a real cycle may run, and the metal has to lose its halogens and organic ligands before it joins the film. That can decide the outcome, so a lack of growth may be false. In rev-vdW-DF2 a deposit of another composition grows at 625 to 650 °C, which doesn't count as the film. At 625 °C the solids gain 0.23 N for each Hf. What the precursor deposits by itself may be the film, or a solid that would soon cover the face, though it grows at this face's rates. The precursor's carbon has no sink in the model's main runs, so any that stays shuts the face, and limits the growth by assumption. A lack of deposition by the precursor alone, or a window's upper end, is therefore no sign that it's stable. In the other limit, if its carbon can also become graphite with no barrier, which may be too easy, the precursor alone first goes on depositing at 500 °C in rev-vdW-DF2. Only bare C atoms and chains become graphite, so any other fragments can jam the face, and delay that by over 100 K.", "rev-vdW-DF2": {"outcomes": {"50 to 75 °C": "no growth of HfN", "100 °C": "no growth of HfN, with solid C favoured", "125 to 150 °C": "no growth of HfN, with solid HfC favoured", "175 to 600 °C": "no growth of HfN, with solid C favoured", "625 to 650 °C": "unlimited growth, off the film's composition, with solid HfC favoured"}, "°C": [100, 150, 200, 250, 300, 350, 400], "Hf in a cycle": [0, 0, 0, 0, 0, 0, 0], "N in a cycle": [0, 0, 0, 0, 0, 0, 0], "Hf from the precursor alone, with no sink for its carbon": [0, 0, 0, 0, 0, 0, 0], "Hf from the precursor alone, if its residues can form solids, and its carbon graphite, with no barrier": [0, 0, 0, 0, 0, 0, 0], "still_changing_in_the_last_cycle": "450 and 600 °C", "C left in broken ligands by its first dose": [1.6, 2.0, 0.094, 0.67, 4.8, 12, 15], "at_400_°C_where_the_cycles_give_no_growth": {"left_on_each_nm2": {"CHCN*": 2.8, "Hf*": 1.6, "cyclo[CCHCHCHCH]*": 1.5, "CHCCH*": 0.061}, "most_limiting_step": "(CH3)3CNH2* → CH3C(CH3)CH3* + NH2*, in the dose and purge of (CH3)3CNH2. Its barrier on the bare face is 1.32 eV. Made ten times faster both ways, it raises the growth a few cycles later from 6.6e-07 to 5e-05, the most of 60 tried that pile up no residue. Over the last 20 of 200 more cycles the mean growth is 9.5e-05 with that haste, and 2e-06 without."}}, "r²SCAN+rVV10": {"outcomes": {"50 to 75 °C": "no growth of HfN", "100 to 125 °C": "no growth of HfN, with solid C favoured", "150 to 275 °C": "no growth of HfN, with solid HfC favoured", "300 to 550 °C": "no growth of HfN, with solid C favoured", "575 to 650 °C": "no growth of HfN, with solid C favoured; the precursor by itself deposits more if its residues can form HfC"}, "°C": [100, 150, 200, 250, 300, 350, 400], "Hf in a cycle": [0, 0, 0, 0, 0, 0, 0], "N in a cycle": [0, 0, 0, 0, 0, 0, 0], "Hf from the precursor alone, with no sink for its carbon": [0, 0, 0, 0, 0, 0, 0], "Hf from the precursor alone, if its residues can form solids, and its carbon graphite, with no barrier": [0, 0, 0, 0, 0, 0, 0], "C left in broken ligands by its first dose": [4.3, 4.2, 3.3, 2.7, 2.9, 9.2, 11], "at_400_°C_where_the_cycles_give_no_growth": {"left_on_each_nm2": {"CHCN*": 3.4, "Hf*": 1.2, "cyclo[CCHCHCHCH]*": 1.1}, "most_limiting_step": "(CH3)3CNH2* → CH3C(CH3)CH3* + NH2*, in the dose and purge of (CH3)3CNH2. Its barrier on the bare face is 1.20 eV. Made ten times faster both ways, it raises the growth a few cycles later from 5.6e-06 to 3e-05, the most of 31 tried that pile up no residue. Over the last 20 of 200 more cycles the mean growth is 0.00057 with that haste, and 6.9e-05 without."}}, "optB88-vdW": {"outcomes": {"50 to 75 °C": "no growth of HfN", "100 °C": "no growth of HfN, with solid C favoured", "125 °C": "no growth of HfN", "150 to 600 °C": "no growth of HfN, with solid C favoured", "625 °C": "unlimited growth, with solid C favoured", "650 °C": "unlimited growth, with solid HfC favoured"}, "°C": [100, 150, 200, 250, 300, 350, 400], "Hf in a cycle": [0, 0, 0, 0, 0, 0, 0], "N in a cycle": [0, 0, 0, 0, 0, 0, 0], "Hf from the precursor alone, with no sink for its carbon": [0, 0, 0, 0, 0, 0, 0], "Hf from the precursor alone, if its residues can form solids, and its carbon graphite, with no barrier": [0, 0, 0, 0, 0, 0, 0], "still_changing_in_the_last_cycle": "425 °C", "C left in broken ligands by its first dose": [3.1, 3.0, 1.0, 1.8, 6.8, 12, 12], "at_400_°C_where_the_cycles_give_no_growth": {"left_on_each_nm2": {"CHCN*": 3.2, "Hf*": 1.2, "cyclo[CCHCHCHCH]*": 0.99, "CHCCH*": 0.46}, "most_limiting_step": "None was confirmed. Making (CH3)3CNH2* → CH3C(CH3)CH3* + NH2* ten times faster both ways raises the growth a few cycles later from 0.001 to 0.01, the most of 43 tried that pile up no residue, but that gain fades. Over the last 20 of 200 more cycles the mean growth is 0.00026 with that haste, and 0.0018 without. No other step was followed so long."}}, "RPBE": {"outcomes": {"50 to 650 °C": "no growth of HfN"}, "°C": [100, 150, 200, 250, 300, 350, 400], "Hf in a cycle": [0, 0, 0, 0, 0, 0, 0], "N in a cycle": [0, 0, 0, 0, 0, 0, 0], "Hf from the precursor alone, with no sink for its carbon": [0, 0, 0, 0, 0, 0, 0], "Hf from the precursor alone, if its residues can form solids, and its carbon graphite, with no barrier": [0, 0, 0, 0, 0, 0, 0], "C left in broken ligands by its first dose": [0, 0, 0, 0, 0, 0, 0], "at_400_°C_where_the_cycles_give_no_growth": {"left_on_each_nm2": {}}}, "rev-vdW-DF2, if every adsorbate crowds every other": {"50 to 150 °C": "no growth of HfN", "175 °C": "no growth of HfN, with solid HfC favoured", "200 to 250 °C": "no growth of HfN, with solid C favoured", "275 to 300 °C": "no growth of HfN, with solid HfC favoured", "325 to 575 °C": "no growth of HfN, with solid C favoured", "600 °C": "unlimited growth, with solid C favoured", "625 to 650 °C": "unlimited growth, off the film's composition, with solid HfC favoured"}}, "one_simulated_cycle": {"about": "Cycle 100 of rev-vdW-DF2's simulation at 400 °C, on each nm². Only the largest amounts are given.", "doses": [{"dose": "Hf(N(CH3)2)3Cp", "gases_given_off_less_taken_up": {}, "left_after_its_purge": {"CHCN*": 2.8, "Hf*": 1.6, "cyclo[CCHCHCHCH]*": 1.5, "CHCCH*": 0.061}, "change_in_solids": {}}, {"dose": "(CH3)3CNH2", "gases_given_off_less_taken_up": {}, "left_after_its_purge": {"CHCN*": 2.8, "Hf*": 1.6, "cyclo[CCHCHCHCH]*": 1.5, "CHCCH*": 0.061}, "change_in_solids": {}}]}, "simulated_window_up_to_400_°C": {"rev-vdW-DF2": "none", "r²SCAN+rVV10": "none", "optB88-vdW": "none", "RPBE": "none", "agreement": "No functional has one.", "rev-vdW-DF2, if every adsorbate crowds every other": "none"}}